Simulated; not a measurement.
{"formula": "C16H16ClMnN2O3", "space_group": "P2_1", "property": "magnetic ordering temperature, exchange couplings and magnons", "method": {"name": "r²SCAN+rVV10 fit to collinear orders' energies, with a classical Monte Carlo", "program": "The DFT code and UppASD 6.0.2", "known_error": "On insulators in our tests, it came within a quarter of the measured ordering temperature for 8 of 17, and was mostly too high."}, "notes": ["These values belong to the calculated collinear order, which may well not be the real one, and another order would have others.", "The couplings are from the energies of collinear orders, with the relaxed crystal held. 12 runs were made, in cells of up to 156 atoms. The k-meshes have 8 to 18 points.", "The model leaves out anisotropy, which can hold a collinear order against a small gain.", "The Curie–Weiss temperature is much rougher than an ordering temperature, and can have the wrong sign where couplings compete.", "A coupling's neighbours are the number of such pairs that an atom of its first site has, on average.", "With the same couplings, quantum spins S would have mean-field and Curie–Weiss temperatures (S + 1)/S times as large as these classical ones.", "For Cr, Mn, Fe and Ni, r²SCAN's couplings are about 1.2 to 2.2 times too strong (judging by Alaei et al., arXiv:2504.15764). Classical spins order too low, which partly hides that in the temperature.", "The remaining notes are on the crystal's structure and ground state.", "Without a U, the gap in r²SCAN+rVV10 of a compound with moments on an open d shell can be several times too narrow.", "r²SCAN+rVV10 can choose the wrong magnetic order, or give one to a crystal that really has none."], "caution": "Some of these results are doubtful; see the notes after them.", "values": {"neel_temperature_K": null, "mean_field_temperature_K": null, "curie_weiss_temperature_K": -4.3, "model_keeps_the_order": false, "magnon_bandwidth_meV": null, "mean_spins_with_what_they_induce_μB": {"Mn": 4.0}, "chief_couplings": [{"pair": "Mn–Mn", "distance_Å": 5.85, "neighbours": 2, "spins": "opposed", "J_meV": -0.5}, {"pair": "Mn–Mn", "distance_Å": 6.58, "neighbours": 2, "spins": "parallel", "J_meV": -0.03}, {"pair": "Mn–Mn", "distance_Å": 7.4, "neighbours": 2, "spins": "opposed", "J_meV": 0.06}, {"pair": "Mn–Mn", "distance_Å": 9.3, "neighbours": 2, "spins": "opposed", "J_meV": -0.09}]}, "structure": {"cell": {"a": 10.218, "b": 6.585, "c": 11.558, "beta": 104.72}, "sites": [["N", "2a", 0.1078, -0.0031, 0.283], ["N", "2a", 0.3076, 0.0458, 0.474], ["H", "2a", 0.0037, 0.8572, 0.1293], ["H", "2a", 0.0554, 0.5572, 0.5263], ["H", "2a", 0.0566, 0.0371, 0.5855], ["H", "2a", 0.1235, 0.7509, 0.397], ["H", "2a", 0.1393, 0.5079, 0.0367], ["H", "2a", 0.1561, 0.1449, 0.8128], ["H", "2a", 0.1758, 0.6959, 0.2657], ["H", "2a", 0.2391, 0.7066, 0.667], ["H", "2a", 0.289, 0.7866, 0.132], ["H", "2a", 0.2939, 0.1086, 0.0218], ["H", "2a", 0.3616, 0.6749, 0.8794], ["H", "2a", 0.3703, 0.7426, 0.4567], ["H", "2a", 0.3789, 0.9135, 0.3386], ["H", "2a", 0.4415, 0.9368, 0.625], ["H", "2a", 0.4848, 0.3567, 0.9553], ["H", "2a", 0.4893, 0.0747, 0.8132], ["Mn", "2a", 0.1679, 0.2359, 0.3853], ["C", "2a", 0.021, -0.002, 0.1806], ["C", "2a", 0.0572, 0.6704, 0.8722], ["C", "2a", 0.0618, 0.8529, 0.8073], ["C", "2a", 0.1406, 0.6497, 0.9888], ["C", "2a", 0.1499, 0.008, 0.8634], ["C", "2a", 0.1768, 0.811, 0.3338], ["C", "2a", 0.2248, 0.8053, 0.0425], ["C", "2a", 0.2286, 0.9855, 0.9793], ["C", "2a", 0.2936, 0.5682, 0.7001], ["C", "2a", 0.2907, 0.4087, 0.6187], ["C", "2a", 0.32, 0.8684, 0.4013], ["C", "2a", 0.3626, 0.5493, 0.819], ["C", "2a", 0.3637, 0.2277, 0.6615], ["C", "2a", 0.3726, 0.0595, 0.5849], ["C", "2a", 0.4317, 0.3704, 0.8618], ["C", "2a", 0.433, 0.2131, 0.7832], ["O", "2a", 0.0081, 0.3789, 0.3044], ["O", "2a", 0.0355, 0.1075, 0.5088], ["O", "2a", 0.222, 0.4354, 0.5071], ["Cl", "2a", 0.3105, 0.3463, 0.2529]], "relaxed_in": "r²SCAN+rVV10", "starting_structure": "a measured one from the Crystallography Open Database"}, "ground_state": {"method": "r²SCAN+rVV10", "program": "dft", "energy_above_hull_meV_per_atom": 183, "magnetic_order": "antiferromagnetic"}, "notes_on_the_results": {"notes": ["They are fitted to E = −Σ J e·e over pairs of unit vectors, so a positive J favours parallel spins. There are 4 couplings, out to 9.3 Å, which take in those of longer bonds. The fit misses the energies by 0.01 meV per spin, where those energies span 1.3 meV per spin. One of the orders lies 0.14 meV per spin below the calculated order.", "All of one atom's couplings add up to: Mn +0.99 meV. In such a sum each counts as positive where it favours this order. In the model, parallel spins lie 1.0 meV per spin above this order, with the structure held.", "Cooled in UppASD, the model ends in another collinear order, 0.12 meV per spin below this order. That gain is 20.1% of the cooled state's energy. In that state the Mn–Mn pairs at 7.40 Å that are opposed in this order have a mean cosine of +1.00.", "In a classical Monte Carlo (UppASD) the cooled state orders at 2.6 K, against 4.8 K in mean field. Since that state isn't the collinear order that was calculated, neither of its temperatures is given as a value. The order's stiffness depends on distant couplings, which stand in for all longer ones, so the Monte Carlo's figure is rough."]}, "run_times": {"this_property": ["r²SCAN+rVV10 single point, 12 runs (spin-polarised): from 28 s to 67 s (both of those: 156 atoms, 8 k-points) on 16 vCPUs, summing to 9.7 min.", "UppASD, classical Heisenberg Monte Carlo temperature scan with the model's ground state (2 spins and 8 couplings per cell, supercells of some thousands of spins): 34 s on 16 vCPUs (AMD EPYC).", "Together these used 2.7 vCPU-hours."]}}